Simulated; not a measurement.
{"formula": "VO(H2PO4)2", "space_group": "P4/ncc", "property": "altermagnetism and spin splitting", "method": {"name": "r²SCAN+U (U = 1 eV on V)", "program": "dft", "known_error": "Its classing of a given order agreed with a second analysis for all 137 antiferromagnets in our tests, so it is as sure as the calculated order and structure."}, "notes": ["These values belong to the calculated collinear order, which may well not be the real one, and another order would have others.", "The remaining notes are on the crystal's structure and ground state.", "r²SCAN+U can choose the wrong magnetic order, or give one to a crystal that really has none.", "A U can give moments to a compound with one d electron that really has none, as it does the metal SrVO₃, and VO₂, whose ions really pair."], "caution": "Some of these results are doubtful; see the notes after them.", "values": {"is_altermagnet": false, "largest_spin_moment_within_a_sphere_μB": 0.73, "best_other_order_less_best_altermagnet_meV_per_magnetic_atom": -0.3}, "structure": {"origin_choice": 2, "cell": {"a": 8.98, "c": 7.837}, "sites": [["V", "4c", 0.25, 0.25, 0.1984], ["H", "16g", 0.0779, 0.7125, 0.0554], ["P", "8f", 0.5402, 0.4598, 0.25], ["O", "4c", 0.25, 0.25, 0.4931], ["O", "16g", 0.0732, 0.1238, 0.7423], ["O", "16g", 0.1141, 0.6138, 0.0874]], "relaxed_in": "r²SCAN+U (U = 1 eV on V)", "starting_structure": "a measured one from the Crystallography Open Database"}, "ground_state": {"method": "r²SCAN+U", "program": "dft", "energy_above_hull_meV_per_atom": 0, "magnetic_order": "antiferromagnetic", "kind_of_order_is_decided_in_this_method": false}, "notes_on_the_results": {"notes": ["In the calculated order, spins are parallel out to 3.92 Å, and opposed in all of the V–V pairs at 6.40 Å and in all at 7.07 Å. The real crystal's pattern can be another.", "It isn't an altermagnet, since an inversion takes one spin's atoms to the other's, which makes the two spins' bands the same at every k-point. Of the orders that were searched, the best altermagnet lies within 0.5 meV per V of it, which is too close to rank. That compares the best order of each sort on the structure and k-points of the search's rougher runs, and so leaves out what each gains by relaxing.", "The remaining notes are on the crystal's structure and ground state.", "The magnetic order is undecided, since the lowest states are too close to rank with confidence."]}}